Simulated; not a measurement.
{"formula": "SmPtAs", "space_group": "P6_3/mmc", "property": "Bader charges", "method": {"name": "r²SCAN, with Bader's analysis of the density", "program": "our DFT code", "known_error": "In our tests on ten compounds of lanthanides with 4f in the core, our DFT code's charge on the lanthanide was 0.03 to 0.08 e higher than VASP's, and no other element's differed by more."}, "notes": ["A Bader charge is not an oxidation state: in a salt it's usually smaller, and in an alloy it also counts how the atoms share the space.", "Our own script averages the atoms' charges, and gives any maximum of the density on a bond between two like atoms of a non-metal or metalloid to those atoms.", "Electrons between the atoms, as in an electride, count as an atom's unless the density has a maximum there.", "The values leave out spin–orbit coupling.", "The remaining notes are on the crystal's structure and ground state.", "Sm is calculated as trivalent, with its 4f electrons held in the core, so their moment and levels are left out. Its PAW file is pslibrary's, regenerated with an added f projector that was set by agreement with VASP.", "The ground state's values with spin–orbit coupling are our DFT code's without it, plus the changes that VASP finds in r²SCAN, since our DFT code can't add it with our PAW files that hold 4f electrons in the core."], "values": {"mean_charges_e": {"Sm": 1.74, "Pt": -1.1, "As": -0.64}, "mean_basin_volumes_Å3": {"Sm": 17.7, "Pt": 23.9, "As": 21.3}}, "structure": {"cell": {"a": 4.301, "c": 15.715}, "sites": [["Sm", "2a", 0, 0, 0], ["Sm", "2b", 0, 0, 0.25], ["Pt", "4f", "1/3", "2/3", 0.132], ["As", "4f", "1/3", "2/3", 0.619]], "relaxed_in": "r²SCAN", "starting_structure": "a calculated one from the Materials Project"}, "ground_state": {"method": "r²SCAN", "program": "our DFT code", "energy_above_hull_meV_per_atom": 0, "magnetic_order_without_4f_moments": "none"}, "run_times": {"this_property": ["Our DFT code, r²SCAN single point with Bader charges (12 atoms, 576 k-points): 32 s on 4 vCPUs (AMD EPYC)."]}}